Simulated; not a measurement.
{"formula": "SnN2Te2", "space_group": "C2/m", "property": "Mössbauer parameters", "of": {"nucleus": "119Sn"}, "method": {"name": "r²SCAN+rVV10", "program": "dft", "known_error": "In our tests its isomer shifts missed 27 measured ones by 0.12 mm/s on average, and its splittings were typically a quarter off, and too large for tin(II)."}, "notes": ["The parameters are for atoms at rest. Velocities are for the γ ray of 23.87 keV. The splitting has the sign of eQVzz, for the excited level's tabulated quadrupole moment Q of −132 mb (Stone, IAEA, INDC(NDS)-0833, 2021).", "The isomer shift is against CaSnO₃ or SnO₂, from the density at the nucleus by a straight line that is fitted to the measured shifts of 27 sites. How well it ranks similar crystals hasn't been tested.", "Spin–orbit coupling is left out, which can move the gradients at and beside Sn and Te. In our tests it moved some heavy elements' by next to nothing, and Bi's in Bi₂Se₃ by over half."], "structure": {"cell": {"a": 7.064, "b": 4.099, "c": 10.512, "beta": 98.92}, "sites": [["Sn", "2a", 0, 0, 0], ["N", "4i", 0.0583, 0, 0.4713], ["Te", "4i", 0.3727, 0, 0.1687]], "relaxed_in": "r²SCAN+rVV10", "starting_structure": "a calculated one from the Alexandria database"}, "values": {"sites": {"Sn": {"isomer_shift_mm_per_s": 1.67, "quadrupole_splitting_mm_per_s": 0.03, "Vzz_1e21_V_per_m2": -0.33, "asymmetry": 0.38, "Vzz_axis": "at 38° to its shortest bond (to Te)"}}}, "ground_state": {"method": "r²SCAN+rVV10", "program": "dft", "energy_above_hull_meV_per_atom": 60, "magnetic_order": "none"}, "notes_on_the_results": {"notes": ["By Löwdin's projections, Sn's valence shell holds 1.39 s and 2.30 p electrons, of which the p orbital along the axis of Vzz holds 0.77 electrons, and the two across it 0.77 each on average. These counts move charge from anions to cations, so they compare only between sites with like neighbours, and to about 0.03 electron. In our tests an imbalance of under 0.2 electron followed the gradient poorly. In a few test crystals an s electron was worth about +3.6 mm/s of shift, and a p electron −0.4."]}, "run_times": {"this_property": ["r²SCAN+rVV10 single point with electric field gradients, 2 runs (5 atoms): 11 s (1,280 k-points) and 21 s (2,592 k-points) on 16 vCPUs (AMD EPYC).", "r²SCAN+rVV10 single point (5 atoms, 576 k-points): 10 s on 16 vCPUs (AMD EPYC).", "Together these used 11 vCPU-minutes."]}}